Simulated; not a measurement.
{"formula": "ZnTi2(PO4)3", "space_group": "R-3c", "property": "band gap and magnetic moments under pressure", "method": {"name": "r²SCAN+U (U = 1.4 eV on Ti), from cells of slightly less and more volume with the shape and atoms relaxed, at 0 K", "program": "dft", "known_error": "In our tests of r²SCAN on nine mostly stiff crystals without moments, the gap's dE/d ln V was on average 1.0 eV from the measured one and its dE/dP 7 meV per GPa, though a soft crystal's error per GPa can be many times that, and those tests say nothing of a magnet's slopes."}, "notes": ["The remaining notes are on the crystal's structure and ground state.", "r²SCAN+U can choose the wrong magnetic order, or give one to a crystal that really has none.", "A U can give moments to a compound with one d electron that really has none, as it does the metal SrVO₃, and VO₂, whose ions really pair."], "caution": "Some of these results are doubtful; see the notes after them.", "values": {"gap_slope_with_pressure_meV_per_GPa": 0.1, "gap_slope_with_log_volume_eV": -0.01, "least_direct_gap_slope_with_log_volume_eV": -0.01, "log_moment_slope_with_log_volume": 0.47, "hydrostatic_bulk_modulus_GPa": 143}, "structure": {"cell": {"a": 8.599, "c": 20.546}, "sites": [["Zn", "6b", 0, 0, 0], ["Ti", "12c", 0, 0, 0.144], ["P", "18e", 0.2959, 0, 0.25], ["O", "36f", 0.0079, 0.1982, 0.3107], ["O", "36f", 0.0167, 0.1826, 0.9246]], "relaxed_in": "r²SCAN+U (U = 1.4 eV on Ti)", "starting_structure": "a calculated one from the Materials Project"}, "ground_state": {"method": "r²SCAN+U", "program": "dft", "energy_above_hull_meV_per_atom": 17, "band_gap_eV": 0.26, "magnetic_order": "ferromagnetic", "kind_of_order_is_decided_in_this_method": false}, "notes_on_the_results": {"notes": ["With 1% less and more volume (steps of 0.01 in ln V), and the shape and atoms relaxed, in the same magnetic order, the pressure changes by +1.47 and −1.39 GPa, which is a bulk modulus of 143 GPa. Each 1% of volume changes a by 0.27% and c by 0.46%.", "The r²SCAN+U gap changes by 0 meV when squeezed and by 0 meV when stretched, so dE/d ln V is −0.01 eV and dE/dP is 0.1 meV per GPa.", "The gap stays direct, so the least direct gap has nearly the same slope.", "The integral of the spin density's size, which is 0.07 μB per atom, changes by −0.47% when squeezed and by +0.48% when stretched, so d ln m/d ln V is 0.47. The net moment doesn't change.", "A slope of under 1 eV in the volume is within the method's error, so even its sign is unsure.", "The remaining notes are on the crystal's structure and ground state.", "The magnetic order is undecided, since the lowest states are too close to rank with confidence.", "The gap depends on the order: in r²SCAN+U and on the same k-points, another state, with opposed spins and no net moment, has a gap that is 0.05 eV wider."]}, "run_times": {"this_property": ["r²SCAN+U relaxation in a fixed cell, 5 runs (36 atoms, 108 k-points, spin-polarised): from 28 s (2 steps) to 79 s (7 steps) on 16 vCPUs (AMD EPYC), summing to 3.8 min.", "r²SCAN+U single point with band energies, 3 runs (36 atoms, 108 k-points, bands at 64 k-points, spin-polarised): 46 to 49 s each on 16 vCPUs (AMD EPYC), summing to 2.4 min.", "Together these used 99 vCPU-minutes."]}}